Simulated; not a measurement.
{"formula": "Tl2AgCuCl6", "space_group": "I4/mmm", "property": "Bader charges", "method": {"name": "r²SCAN+U+rVV10 (U = 3 eV on Cu), with Bader's analysis of the density", "program": "our DFT code", "known_error": "In our tests on over 100 crystals, our DFT code's and VASP's mean charges of an element differed by 0.01 e in the median, and by about 0.3 e at most, in perchlorates, where our DFT code's match a calculation with all the electrons."}, "notes": ["A Bader charge is not an oxidation state: in a salt it's usually smaller, and in an alloy it also counts how the atoms share the space.", "Our own script averages the atoms' charges, and gives any maximum of the density on a bond between two like atoms of a non-metal or metalloid to those atoms.", "Electrons between the atoms, as in an electride, count as an atom's unless the density has a maximum there.", "The values leave out spin–orbit coupling.", "The remaining notes are on the crystal's structure and ground state.", "r²SCAN+U+rVV10 can choose the wrong magnetic order, or give one to a crystal that really has none."], "caution": "The crystal's structure or ground state is in some doubt; see the notes after the results.", "values": {"mean_charges_e": {"Tl": 0.8, "Ag": 0.83, "Cu": 0.94, "Cl": -0.56}, "mean_basin_volumes_Å3": {"Tl": 30.1, "Ag": 15.4, "Cu": 10.2, "Cl": 25.6}}, "structure": {"cell": {"a": 6.899, "c": 10.056}, "sites": [["Tl", "4d", 0, 0.5, 0.25], ["Ag", "2a", 0, 0, 0], ["Cu", "2b", 0, 0, 0.5], ["Cl", "4e", 0, 0, 0.241], ["Cl", "8h", 0.2658, 0.2658, 0]], "relaxed_in": "r²SCAN+U+rVV10 (U = 3 eV on Cu)", "starting_structure": "a calculated one from the Alexandria database"}, "ground_state": {"method": "r²SCAN+U+rVV10", "program": "our DFT code", "energy_above_hull_meV_per_atom": 28, "magnetic_order": "antiferromagnetic"}, "notes_on_the_results": {"notes": ["The remaining notes are on the crystal's structure and ground state.", "In its magnetic order, a distortion strains the crystal by up to 0.8% and shifts atoms by up to 0.04 Å, which is averaged out in the structure that is given.", "The crystal comes out as a metal with its U, which suits insulators: a U favours moments, and an order of charges or orbitals that would open a gap can be missed."]}, "run_times": {"this_property": ["Our DFT code, r²SCAN+U+rVV10 single point with Bader charges (20 atoms, 216 k-points, spin-polarised): 91 s on 16 vCPUs (Intel Xeon)."]}}